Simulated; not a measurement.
{"material": "amorphous Hf₈₈Ta₁₂ oxide", "family": "amorphous high-κ oxides", "design": {"base": "Hf", "second": "Ta", "second_percent": 12, "third": null, "third_percent": 0, "fourth": null, "fourth_percent": 0, "nitrogen": 0}, "nominal_atomic_percent": {"Hf": 28.76, "O": 67.32, "Ta": 3.92}, "method": "One cell of this glass, which learned potentials quenched from the melt and DFT then relaxed. One cell's values scatter about the glass's. Springs kept the hot anions from pairing. So fast a quench leaves more disorder than a real glass has, and the composition may really crystallise or unmix. VASP then calculated the cells in r²SCAN+rVV10 at one k-point, without spin. A cell counts as relaxed if no force is over 0.15 eV/Å. A learned potential proposes how the ions follow a strain or a field, and directions in which it slides are pinned. That can leave one cell's modulus a fifth too high. The moduli are Voigt's averages, an upper bound. Neighbours are counted within 1.32 times the cation's usual distance to its three nearest anions, and their means are over the cations. The mean bond length averages each kind of bond's median. The formation energy is from the elements' crystals and molecules, whose runs had their own cutoff and k-meshes, with no correction. The electrons' responses are plain r²SCAN's. The spectrum is of independent electrons on a finer mesh, with the empty bands raised by HSE06's shift. Tauc's line is fitted where α is 30,000 to 200,000 per cm, and no gap is given where it ends well below the cells' lowest transitions. The index is at 633 nm, from ε∞ in a finite field, with that spectrum's dispersion.", "check_against_measurements": {"summary": "Against measurements on dense films and bulk glasses of oxides and oxynitrides, this method's mean error, and its root-mean-square error in a change, were: density 1% low and 5% (45 cases); Young's modulus 18% low and 21% (29 cases); index 1% high and 3% (34 cases); dielectric constant κ 3% low and 37% (76 cases); Tauc gap 13% low and 23% (31 cases, and 1 with no value). Over amorphous materials of all sorts, they were 1% high and 2% for 50 bond lengths, and 1% high and 13% for 53 coordination numbers. No formation energy or thermal conductivity was compared.", "properties": {"density": {"bar": "met", "least_change_taken_as_resolved": "12%"}, "Young's modulus": {"bar": "missed, with an error in a change of 21% (23% among films), against a bar of 11% and 64% for predicting no change", "least_change_taken_as_resolved": "26%"}, "refractive index": {"bar": "missed, with an error in a change of 4.1% among films, against a bar of 3.5% and 19% for predicting no change", "least_change_taken_as_resolved": "7%"}, "dielectric constant κ": {"bar": "missed, with an error in a change of 37% (45% among films), against a bar of 15% and 90% for predicting no change", "least_change_taken_as_resolved": "57%"}, "Tauc gap": {"bar": "missed, with an error in a change of 23%, against a bar of 9% and 39% for predicting no change", "least_change_taken_as_resolved": "26%"}, "mean bond length": {"bar": "missed, with an error in a change of 2.7% among films, against a bar of 2% and 22% for predicting no change", "least_change_taken_as_resolved": "4%"}, "mean coordination number": {"bar": "missed, with an error in a change of 13% (15% among films), against a bar of 10% and 69% for predicting no change", "least_change_taken_as_resolved": "17%"}}}, "atoms_in_the_cell": {"Hf": 29, "O": 68, "Ta": 4}, "density_g_per_cm3": 9.389, "youngs_modulus_gpa": 152.886, "mean_coordination": 6.545, "mean_bond_length_angstrom": 2.103, "formation_energy_ev_per_atom": -3.636, "static_dielectric_constant": 20.171, "refractive_index": 2.113, "tauc_gap_ev": 5.167, "bulk_modulus_gpa": 136.098, "shear_modulus_gpa": 58.23, "electronic_dielectric_constant": 4.326, "hse06_gap_between_levels_at_gamma_ev": 4.924, "failures": [], "structure_from_the_learned_potential": {"cubic_cell_side_angstrom": 10.747, "positions_angstrom": {"Hf": [[5.757, 0.086, 8.637], [2.094, 1.847, 5.434], [4.126, 0.326, 0.913], [6.181, 5.077, 7.23], [10.286, 5.696, 6.538], [8.266, 2.483, 7.508], [9.076, 8.252, 1.33], [10.433, 0.811, 2.282], [10.362, 8.286, 4.386], [6.904, 1.975, 2.551], [3.156, 4.219, 8.336], [6.087, 3.067, 10.109], [4.963, 9.844, 5.758], [0.903, 1.518, 9.365], [10.311, 10.661, 6.93], [3.867, 3.066, 2.717], [1.481, 5.207, 3.203], [10.575, 8.33, 9.292], [9.698, 2.88, 4.8], [7.634, 7.932, 6.682], [2.793, 9.602, 8.995], [8.348, 5.684, 9.366], [8.851, 4.165, 1.461], [6.305, 8.138, 10.011], [6.616, 6.093, 1.973], [5.118, 2.469, 5.935], [0.63, 5.208, 10.506], [3.758, 5.579, 0.613], [8.568, 0.617, 10.431]], "O": [[4.378, 4.185, 10.063], [10.665, 4.672, 4.586], [9.757, 9.61, 10.554], [7.802, 2.376, 0.599], [9.755, 3.707, 6.777], [10.672, 1.482, 0.455], [4.913, 1.332, 9.994], [1.452, 3.427, 9.402], [9.081, 1.299, 6.026], [2.518, 6.689, 1.802], [6.4, 6.458, 8.804], [7.356, 0.494, 3.858], [7.192, 1.557, 8.978], [3.956, 10.289, 7.571], [2.465, 0.55, 10.119], [9.66, 1.229, 8.719], [7.139, 10.055, 9.986], [9.134, 7.132, 5.429], [6.916, 9.19, 5.304], [0.116, 4.654, 1.705], [4.757, 5.265, 2.734], [4.583, 9.429, 10.051], [3.067, 9.45, 1.71], [1.688, 8.583, 10.407], [2.411, 3.444, 4.12], [5.412, 2.412, 3.908], [8.646, 6.27, 1.84], [0.772, 10.089, 8.529], [5.144, 3.383, 7.915], [7.428, 3.996, 8.644], [10.423, 6.259, 8.742], [3.024, 1.4, 2.132], [6.015, 0.794, 6.692], [2.587, 4.234, 1.62], [0.61, 7.19, 3.083], [5.292, 6.844, 0.529], [6.257, 6.635, 5.927], [9.343, 8.932, 7.612], [3.744, 0.828, 5.267], [7.287, 4.217, 2.753], [4.975, 9.689, 3.785], [7.113, 3.318, 6.102], [8.674, 8.728, 3.307], [8.368, 7.59, 10.07], [5.966, 0.189, 1.78], [9.59, 4.307, 10.253], [0.393, 1.689, 4.15], [8.321, 5.937, 7.326], [0.266, 9.571, 2.318], [5.342, 2.75, 1.325], [5.065, 4.583, 5.372], [2.445, 5.802, 9.86], [7.14, 4.892, 0.244], [3.149, 2.958, 6.681], [6.07, 7.313, 3.494], [6.267, 8.929, 7.888], [1.033, 1.397, 7.104], [9.108, 2.496, 2.871], [10.735, 7.169, 0.439], [2.873, 6.088, 4.575], [4.063, 5.808, 7.444], [1.593, 5.208, 7.128], [4.041, 7.932, 5.695], [2.182, 7.98, 7.939], [8.703, 0.121, 1.7], [0.809, 7.218, 5.816], [7.035, 8.436, 1.385], [0.253, 9.935, 5.269]], "Ta": [[4.839, 6.271, 4.555], [2.559, 6.81, 6.55], [1.633, 8.339, 1.542], [6.756, 9.591, 3.201]]}}, "structure_relaxed_by_dft": {"cubic_cell_side_angstrom": 10.732, "positions_angstrom": {"Hf": [[5.751, 0.092, 8.628], [2.07, 1.843, 5.435], [4.107, 0.29, 0.91], [6.184, 5.069, 7.202], [10.277, 5.684, 6.52], [8.255, 2.471, 7.513], [9.069, 8.234, 1.329], [10.417, 0.821, 2.308], [10.369, 8.294, 4.383], [6.877, 1.984, 2.547], [3.154, 4.216, 8.306], [6.081, 3.065, 10.095], [4.966, 9.832, 5.756], [0.902, 1.507, 9.369], [10.303, 10.652, 6.936], [3.833, 3.041, 2.687], [1.467, 5.183, 3.196], [10.582, 8.305, 9.275], [9.61, 2.894, 4.805], [7.63, 7.916, 6.677], [2.787, 9.585, 8.979], [8.347, 5.675, 9.349], [8.839, 4.151, 1.46], [6.306, 8.132, 9.987], [6.608, 6.09, 1.97], [5.108, 2.463, 5.911], [0.655, 5.17, 10.495], [3.76, 5.573, 0.593], [8.56, 0.607, 10.431]], "O": [[4.375, 4.187, 10.023], [10.617, 4.672, 4.578], [9.744, 9.589, 10.538], [7.781, 2.374, 0.601], [9.752, 3.698, 6.782], [10.652, 1.476, 0.468], [4.911, 1.325, 9.995], [1.467, 3.423, 9.391], [9.073, 1.288, 6.038], [2.492, 6.639, 1.792], [6.405, 6.459, 8.764], [7.359, 0.521, 3.866], [7.181, 1.559, 8.979], [3.955, 10.279, 7.56], [2.477, 0.545, 10.112], [9.644, 1.234, 8.718], [7.133, 10.039, 9.974], [9.124, 7.155, 5.429], [6.918, 9.182, 5.303], [0.116, 4.63, 1.708], [4.748, 5.254, 2.721], [4.576, 9.413, 10.036], [3.077, 9.392, 1.713], [1.689, 8.573, 10.395], [2.383, 3.442, 4.099], [5.378, 2.406, 3.89], [8.639, 6.253, 1.834], [0.772, 10.102, 8.546], [5.143, 3.373, 7.887], [7.417, 3.992, 8.629], [10.411, 6.242, 8.724], [2.988, 1.365, 2.123], [6.022, 0.794, 6.682], [2.577, 4.212, 1.577], [0.597, 7.171, 3.076], [5.295, 6.834, 0.515], [6.249, 6.629, 5.912], [9.34, 8.921, 7.609], [3.733, 0.831, 5.264], [7.274, 4.214, 2.759], [4.977, 9.681, 3.783], [7.138, 3.304, 6.063], [8.672, 8.723, 3.309], [8.353, 7.572, 10.065], [5.956, 0.201, 1.78], [9.585, 4.3, 10.241], [0.351, 1.711, 4.165], [8.315, 5.919, 7.301], [0.26, 9.556, 2.325], [5.319, 2.777, 1.318], [5.059, 4.56, 5.371], [2.449, 5.811, 9.824], [7.135, 4.884, 0.244], [3.143, 2.973, 6.646], [6.06, 7.308, 3.491], [6.261, 8.924, 7.879], [1.04, 1.406, 7.123], [9.081, 2.492, 2.855], [10.728, 7.15, 0.434], [2.868, 6.086, 4.558], [4.058, 5.814, 7.428], [1.589, 5.209, 7.107], [4.039, 7.921, 5.693], [2.109, 7.985, 7.924], [8.689, 0.116, 1.711], [0.813, 7.207, 5.777], [7.031, 8.43, 1.389], [0.296, 9.94, 5.278]], "Ta": [[4.831, 6.249, 4.542], [2.557, 6.818, 6.536], [1.613, 8.301, 1.545], [6.768, 9.59, 3.204]]}}, "run_times": ["melt and quench on the learned potential PET-MAD-S 1.6 (with VASP's single points, to correct its pressure), 6 runs (101 atoms): 5,211 to 10,209 s each on 4 vCPUs (AMD EPYC, Intel Xeon).", "r²SCAN+rVV10 relaxation in VASP, 6 runs (101 atoms): 393 to 1,089 s each on 16 vCPUs (AMD EPYC).", "r²SCAN response to a field in VASP, 4 runs (101 atoms): 1,624 to 1,939 s each on 16 vCPUs (AMD EPYC).", "r²SCAN+rVV10 force constants in VASP, 4 runs (101 atoms): 572 to 744 s each on 16 vCPUs (AMD EPYC).", "r²SCAN+rVV10 elastic constants in VASP, 6 runs (101 atoms): 815 to 1,511 s each on 16 vCPUs (AMD EPYC).", "HSE06 levels in VASP, 4 runs (101 atoms): 273 to 450 s each on 16 vCPUs (AMD EPYC).", "r²SCAN optical spectrum in VASP, 4 runs (101 atoms): 448 to 874 s each on 16 vCPUs (AMD EPYC, Intel Xeon)."]}